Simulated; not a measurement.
{"formula": "Cs3Pr2TbTe6", "space_group": "C2/m", "property": "Bader charges", "method": {"name": "r²SCAN+rVV10, with Bader's analysis of the density", "program": "our DFT code", "known_error": "In our tests on ten compounds of lanthanides with 4f in the core, our DFT code's charge on the lanthanide was 0.03 to 0.08 e higher than VASP's, and no other element's differed by more."}, "notes": ["A Bader charge is not an oxidation state: in a salt it's usually smaller, and in an alloy it also counts how the atoms share the space.", "Our own script averages the atoms' charges, and gives any maximum of the density on a bond between two like atoms of a non-metal or metalloid to those atoms.", "The values leave out spin–orbit coupling.", "The remaining notes are on the crystal's structure and ground state.", "Pr and Tb are calculated as trivalent, with their 4f electrons held in the core, so those moments and levels are left out. Their PAW files are pslibrary's, regenerated with an added f projector that was set by agreement with VASP.", "The gap in r²SCAN+rVV10 is typically 20 to 30% too narrow, by our tests.", "With spin–orbit coupling a gap in r²SCAN+rVV10 is usually too narrow, so it needn't be nearer the real one than the gap without.", "The ground state's values with spin–orbit coupling are our DFT code's without it, plus the changes that VASP finds in r²SCAN, since our DFT code can't add it with our PAW files that hold 4f electrons in the core."], "caution": "The crystal's structure or ground state is in some doubt; see the notes after the results.", "structure": {"cell": {"a": 7.98, "b": 13.823, "c": 9.267, "beta": 106.69}, "sites": [["Cs", "2a", 0, 0, 0], ["Cs", "4g", 0, 0.3302, 0], ["Pr", "4h", 0, 0.1663, 0.5], ["Tb", "2d", 0, 0.5, 0.5], ["Te", "4i", 0.2411, 0, 0.6973], ["Te", "8j", 0.2276, 0.3376, 0.6958]], "relaxed_in": "r²SCAN+rVV10", "starting_structure": "a calculated one from the Alexandria database"}, "values": {"mean_charges_e": {"Cs": 0.76, "Pr": 1.79, "Tb": 1.8, "Te": -1.28}, "mean_basin_volumes_Å3": {"Cs": 40.4, "Pr": 22.5, "Tb": 18.8, "Te": 50.7}}, "ground_state": {"method": "r²SCAN+rVV10", "program": "our DFT code", "energy_above_hull_meV_per_atom": 3, "magnetic_order_without_4f_moments": "none"}, "notes_on_the_results": {"notes": ["The remaining notes are on the crystal's structure and ground state.", "The ground state's band edges weren't searched for again with spin–orbit coupling, so its gap with that may be too wide."]}, "run_times": {"this_property": ["Our DFT code, r²SCAN+rVV10 single point with Bader charges (12 atoms, 100 k-points): 20 s on 16 vCPUs (Intel Xeon)."]}}